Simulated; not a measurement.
{"formula": "Hf2VSi2", "space_group": "P4/mbm", "property": "electric field gradients and quadrupole couplings", "method": {"name": "r²SCAN", "program": "dft", "known_error": "In our tests on 74 crystals, none a known magnet or with a U, 83 quadrupole couplings lay typically 10% from the measured ones, but small ones can be far off, and in four salts with nearly degenerate d orbitals Fe's Mössbauer splittings were mostly 1.6 to 3 times too large."}, "notes": ["The gradients are for atoms at rest. Vzz is the tensor's principal value of largest size. A coupling is the size of eQVzz/h, for the isotope's tabulated quadrupole moment Q (Stone, IAEA, INDC(NDS)-0833, 2021).", "Spin–orbit coupling is left out, which can move the gradients at and beside Hf. In our tests it moved some heavy elements' by next to nothing, and Bi's in Bi₂Se₃ by over half.", "The remaining notes are on the crystal's structure and ground state.", "A non-collinear magnetic order, of which none was calculated, may be lower."], "caution": "Some of these results are doubtful; see the notes after them.", "structure": {"cell": {"a": 6.616, "c": 3.761}, "sites": [["Hf", "4g", 0.1744, 0.6744, 0], ["V", "2b", 0, 0, 0.5], ["Si", "4h", 0.3715, 0.8715, 0.5]], "relaxed_in": "r²SCAN", "starting_structure": "a calculated one from the Alexandria database"}, "values": {"sites": {"Hf": {"Vzz_1e21_V_per_m2": 6.47, "asymmetry": 0.5, "isotope": "177Hf", "quadrupole_coupling_size_MHz": 527, "highest_NQR_line_MHz": 110}, "V": {"Vzz_1e21_V_per_m2": 1.24, "asymmetry": 0.57, "Vzz_axis": "along c", "isotope": "51V", "quadrupole_coupling_size_MHz": 1.56, "highest_NQR_line_MHz": 0.322}, "Si": {"Vzz_1e21_V_per_m2": 2.04, "asymmetry": 0.19}}}, "ground_state": {"method": "r²SCAN", "program": "dft", "energy_above_hull_meV_per_atom": 37, "magnetic_order": "antiferromagnetic"}, "notes_on_the_results": {"notes": ["By Löwdin's projections, V's d orbitals hold 3.90 electrons, and dxy + dx²−y² − (dxz + dyz)/2 − dz² is +0.05, with z along the axis of Vzz. These counts move charge from anions to cations, so they compare only between sites with like neighbours, and to about 0.03 electron. A positive imbalance makes Vzz more positive, but uneven p orbitals, which aren't counted, often outweigh it.", "At Hf and Si, a coarser mesh of k-points may change the gradient by up to a quarter, or by 0.04 × 10²¹ V/m² where it is small.", "The gradients are those of the magnetic state, whose order, uneven filling of the orbitals or slight distortion can give a site a gradient or an asymmetry that the structure's symmetry forbids. Where it makes a site's atoms differ, the largest is given. Vzz runs from +1.95 to +2.04 at Si. An NQR line leaves out the hyperfine field of that order, which would split it.", "The remaining notes are on the crystal's structure and ground state.", "Only some starts reach its moments, and DFT often gives such a metal moments that the real one lacks, so this one's may not be real."]}, "run_times": {"this_property": ["r²SCAN single point with electric field gradients, 2 runs (20 atoms, spin-polarised): 59 s (256 k-points) and 1.8 min (640 k-points) on 16 vCPUs (AMD EPYC).", "r²SCAN single point (20 atoms, 256 k-points, spin-polarised): 66 s on 16 vCPUs (AMD EPYC).", "Together these used 63 vCPU-minutes."]}}